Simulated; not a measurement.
{"material": "amorphous SiO₂/largely crystalline HfO₂ with an oxide layer of P", "family": "dipole layers between amorphous silica and largely crystalline hafnia", "design": {"dopant": "P", "codopant": null, "share": 50}, "added_cations_1e14_per_cm2": {"P": 7.26}, "method": "Learned potentials made this structure. NEP89 quenched the two films, and PET-MAD relaxed them, and then, with every mass set to 25 u, melted the middle of the stack at 5000 K, held it at 3200 K for 4.5 ps, cooled it to 1400 K in 9 ps and then to 100 K, and relaxed it. r²SCAN at 500 eV (PAW, Γ point, dipole correction) then relaxed it for up to 12 steps, towards 0.12 eV/Å. Atoms tagged 0 stayed where the potentials put them, and those tagged 2 moved as one body. The undoped stacks' and crystalline oxides' values were calculated beforehand in the DFT code, with the same PAW files. A threshold shift is the vacuum step of a blank, which is the same stack with a layer of HfO₂, less this stack's. In trials with P alone, no chain of bonds joined the silica to the hafnia in 3 of 16 cells. The shift of such a cell is that of two separate faces with the oxide between them, and not of a bonded gate stack.", "check_against_measurements": "This method missed its check: for six elements, differences between mean shifts were 0.32 V off, where 0.25 was allowed and predicting no change gives 0.44. That supports a large change's direction, and not its size. The other quantities are unchecked. No measured shift was compared for P.", "limits": "There is no silicon channel, gate metal or fixed charge, and the layer was put at the interface by hand. The potentials have no explicit long-range electrostatics. PET-MAD's energies favour large dipoles more than r²SCAN's do, so it probably exaggerates differences between layers. The slab's free faces can set its gap. The melt's height is fixed by an assumed volume for each oxide, which the added thickness mostly repeats.", "note": "This is one small glass. Its step scatters from glass to glass by 0.6 to 1.2 V, depending on the layer, so only the mean of many is a prediction. A state's shares are as the DFT code divides it among the atoms, and another division would give other shares.", "zero_of_the_shifts": "The blank only adds HfO₂ to HfO₂, which should shift nothing, yet its vacuum step lies 0.26 ± 0.05 V from that of the stack with no layer, for an unknown cause. So the zero of these shifts is unsure by about that much, and those from the blank were mostly more negative than the measured ones.", "threshold_shift_of_all_cells_V": {"mean": -0.386, "standard_error": 0.126, "cells": 123, "mean_from_the_stack_with_no_layer": -0.117}, "r2SCAN": {"vacuum_step_hafnia_less_silica_eV": -0.661, "slab_gap_eV": 4.302, "highest_filled_state_shares": {"O": 0.95, "Si": 0.0, "Hf": 0.05, "P": 0.0}, "lowest_empty_state_shares": {"O": 0.39, "Si": 0.0, "Hf": 0.6, "P": 0.0}, "threshold_shift_V": -0.315, "largest_force_left_eV_per_angstrom": 0.448, "dopants": {"P": {"effective_coordination_number": 3.91, "oxygen_bond_angstrom": 1.532, "share_of_its_oxygens_on_Si": 0.07, "share_of_its_oxygens_on_Hf": 0.79}}, "Si_O_Si_bridges": 47, "oxygens_on_one_Si": 2, "O_O_bonds": 0}, "structure_from_the_learned_potentials": {"cell_angstrom": [10.5, 10.5, 31.0], "elements": "O O O O O O Si O Si Si Si O O O O O Si Si Si O O O O O O Si Si Si O O O Si O O O O Si O O O O Si O O O O Si Si O O Si Si O O Si O O O O O Si Si Si Si O O O Si O O O Si O O Hf O O Hf O Hf O O O Hf O Hf O O O O Hf O Hf Hf Hf Hf O O O O O O Hf O O O Hf O Hf O O O O Hf O O Hf Hf O O O Hf O O Hf O Hf O O O Hf Hf O O O Hf Hf O O O O Hf O O O P O O P O O O O O P O P O O O P P O O O O P P O O O O", "tags": "1011100110110100010100100110001000010111100100001000111100111110010101012111221222212211122121112112112221111211222212122112211221112212211122211111111111111111111111111111", "positions_angstrom": [[7.787, 2.605, 10.129], [5.072, 6.774, 6.761], [8.168, 4.284, 12.086], [6.061, 5.645, 9.828], [1.11, 8.439, 12.181], [7.881, 7.636, 6.424], [1.552, 8.604, 6.767], [5.856, 8.227, 10.855], [4.485, 5.302, 9.894], [4.148, 9.952, 6.599], [8.007, 10.464, 11.92], [3.853, 6.351, 10.932], [2.979, 3.093, 6.669], [3.193, 2.519, 12.388], [3.766, 5.393, 8.491], [9.77, 1.144, 8.856], [4.413, 2.364, 6.9], [5.716, 8.488, 12.428], [8.202, 1.289, 9.26], [4.272, 3.828, 10.484], [1.189, 4.68, 8.25], [5.832, 3.13, 6.592], [1.157, 0.704, 11.9], [2.469, 7.542, 7.631], [9.342, 5.638, 5.703], [1.079, 6.835, 11.87], [2.724, 1.032, 12.051], [9.357, 4.074, 6.15], [6.7, 7.83, 8.616], [0.802, 9.751, 7.63], [1.133, 6.53, 10.247], [0.252, 5.694, 9.111], [4.373, 0.968, 6.052], [9.897, 6.681, 8.111], [2.63, 5.498, 6.168], [8.073, 6.772, 10.882], [3.447, 0.871, 9.053], [8.059, 1.5, 12.468], [0.458, 9.671, 10.04], [5.937, 2.796, 12.161], [10.171, 6.115, 12.327], [7.42, 2.819, 6.872], [1.883, 1.278, 8.87], [4.348, 4.701, 13.023], [0.444, 3.66, 6.062], [4.423, 2.023, 8.488], [1.805, 4.212, 6.794], [0.62, 0.262, 8.87], [6.953, 9.502, 12.727], [3.784, 10.035, 8.192], [9.432, 7.019, 6.571], [6.34, 7.835, 7.038], [2.856, 0.416, 13.606], [9.703, 4.868, 10.037], [6.718, 7.115, 10.045], [2.325, 6.385, 12.853], [8.34, 2.939, 5.464], [7.462, 1.465, 7.805], [5.24, 7.048, 12.996], [3.556, 0.584, 10.699], [4.468, 3.435, 12.038], [9.001, 5.492, 11.36], [3.919, 6.186, 12.553], [3.541, 6.37, 7.216], [8.438, 3.956, 7.548], [7.783, 0.053, 10.278], [2.795, 9.296, 5.894], [7.502, 2.84, 11.714], [5.598, 9.187, 6.474], [9.436, 9.812, 12.243], [0.24, 7.899, 6.027], [0.409, 9.774, 11.633], [7.765, 3.073, 23.518], [0.94, 9.583, 18.686], [2.81, 6.546, 21.297], [8.851, 8.421, 18.222], [7.765, 10.074, 23.519], [3.926, 1.319, 24.015], [8.777, 1.318, 21.922], [1.261, 6.568, 25.11], [7.809, 1.321, 25.475], [10.293, 6.57, 23.716], [10.292, 3.07, 23.718], [7.842, 3.073, 21.426], [2.556, 4.819, 25.486], [1.262, 3.068, 25.111], [3.783, 1.182, 21.865], [1.67, 0.172, 16.71], [1.392, 8.298, 21.104], [7.808, 4.82, 25.473], [6.516, 3.068, 25.105], [3.51, 9.608, 19.578], [9.179, 4.819, 24.003], [10.081, 4.936, 19.052], [2.987, 9.26, 17.593], [7.661, 10.121, 21.428], [0.115, 1.319, 25.531], [8.923, 4.827, 21.945], [4.905, 2.411, 16.163], [5.369, 1.318, 25.536], [4.301, 0.305, 17.286], [6.522, 8.201, 21.56], [1.262, 10.068, 25.111], [0.114, 4.82, 25.532], [2.515, 6.572, 23.529], [3.648, 4.8, 21.894], [7.904, 10.424, 18.24], [6.379, 4.698, 21.468], [4.528, 3.036, 21.17], [10.291, 10.068, 23.72], [8.684, 5.949, 17.716], [0.16, 3.262, 20.251], [5.04, 10.068, 23.723], [6.515, 6.567, 25.104], [2.556, 1.322, 25.488], [5.368, 8.317, 25.536], [5.185, 8.347, 20.058], [9.179, 1.319, 24.003], [9.709, 0.397, 17.294], [2.514, 3.073, 23.528], [7.766, 6.572, 23.518], [4.965, 3.943, 17.547], [6.989, 3.542, 17.268], [2.556, 8.321, 25.485], [3.928, 8.318, 24.014], [9.03, 8.529, 21.845], [7.569, 6.281, 21.398], [5.368, 4.818, 25.536], [7.808, 8.32, 25.473], [9.061, 10.182, 19.945], [2.624, 10.082, 21.396], [10.148, 8.465, 20.167], [0.114, 8.317, 25.533], [5.04, 3.068, 23.723], [3.836, 8.377, 21.85], [6.516, 10.067, 25.105], [9.179, 8.318, 24.003], [1.672, 5.773, 19.604], [6.246, 1.919, 21.372], [2.352, 7.32, 17.691], [5.04, 6.568, 23.722], [3.926, 4.818, 24.015], [2.514, 10.075, 23.529], [9.498, 6.565, 20.131], [7.022, 7.078, 19.33], [7.937, 7.181, 18.08], [5.025, 3.253, 19.28], [8.105, 4.125, 19.526], [8.087, 3.206, 18.234], [5.06, 0.321, 14.849], [7.877, 1.832, 18.897], [6.695, 0.596, 16.672], [7.038, 7.669, 16.856], [4.212, 6.644, 19.983], [5.485, 7.169, 16.825], [0.734, 5.431, 17.444], [3.85, 9.972, 14.283], [3.134, 4.88, 17.645], [0.996, 1.641, 18.582], [5.613, 5.819, 17.515], [1.242, 2.199, 20.085], [0.625, 0.329, 17.793], [4.429, 9.332, 13.004], [6.518, 9.951, 19.611], [2.615, 2.796, 20.113], [9.483, 3.413, 17.69], [2.063, 5.866, 18.055], [5.258, 0.942, 16.321], [1.112, 0.942, 20.952], [3.256, 9.149, 15.36], [4.872, 8.22, 17.814], [4.923, 7.159, 15.487]]}, "structure_after_r2SCAN": {"cell_angstrom": [10.5, 10.5, 31.0], "elements": "O O O O O O Si O Si Si Si O O O O O Si Si Si O O O O O O Si Si Si O O O Si O O O O Si O O O O Si O O O O Si Si O O Si Si O O Si O O O O O Si Si Si Si O O O Si O O O Si O O Hf O O Hf O Hf O O O Hf O Hf O O O O Hf O Hf Hf Hf Hf O O O O O O Hf O O O Hf O Hf O O O O Hf O O Hf Hf O O O Hf O O Hf O Hf O O O Hf Hf O O O Hf Hf O O O O Hf O O O P O O P O O O O O P O P O O O P P O O O O P P O O O O", "tags": "1011100110110100010100100110001000010111100100001000111100111110010101012111221222212211122121112112112221111211222212122112211221112212211122211111111111111111111111111111", "positions_angstrom": [[7.766, 2.6, 10.116], [5.072, 6.774, 6.761], [8.136, 4.274, 12.06], [6.104, 5.662, 9.793], [1.155, 8.388, 12.18], [7.881, 7.636, 6.424], [1.552, 8.604, 6.767], [5.988, 8.084, 11.088], [4.529, 5.348, 9.874], [4.148, 9.952, 6.599], [8.123, 10.462, 11.914], [3.89, 6.411, 10.896], [2.979, 3.093, 6.669], [3.13, 2.677, 12.26], [3.766, 5.393, 8.491], [9.77, 1.144, 8.856], [4.413, 2.364, 6.9], [5.88, 8.494, 12.675], [8.202, 1.289, 9.26], [4.35, 3.866, 10.427], [1.189, 4.68, 8.25], [5.832, 3.13, 6.592], [1.291, 0.667, 11.973], [2.469, 7.542, 7.631], [9.342, 5.638, 5.703], [1.048, 6.794, 11.858], [2.814, 1.131, 12.034], [9.357, 4.074, 6.15], [6.7, 7.83, 8.616], [0.802, 9.751, 7.63], [1.118, 6.539, 10.229], [0.252, 5.694, 9.111], [4.373, 0.968, 6.052], [9.897, 6.681, 8.111], [2.63, 5.498, 6.168], [8.17, 6.738, 10.797], [3.447, 0.871, 9.053], [8.084, 1.504, 12.457], [0.552, 9.687, 10.055], [5.917, 2.747, 12.14], [10.157, 6.069, 12.319], [7.42, 2.819, 6.872], [1.883, 1.278, 8.87], [4.468, 4.777, 12.933], [0.444, 3.66, 6.062], [4.423, 2.023, 8.488], [1.805, 4.212, 6.794], [0.62, 0.262, 8.87], [7.237, 9.399, 12.716], [3.784, 10.035, 8.192], [9.432, 7.019, 6.571], [6.34, 7.835, 7.038], [3.124, 0.648, 13.594], [9.745, 4.804, 10.025], [6.772, 7.12, 10.065], [2.269, 6.243, 12.792], [8.34, 2.939, 5.464], [7.462, 1.465, 7.805], [4.915, 7.25, 13.199], [3.615, 0.641, 10.685], [4.496, 3.484, 11.979], [9.018, 5.441, 11.329], [3.868, 6.225, 12.51], [3.541, 6.37, 7.216], [8.438, 3.956, 7.548], [7.841, 0.042, 10.277], [2.795, 9.296, 5.894], [7.483, 2.818, 11.705], [5.598, 9.187, 6.474], [9.582, 9.914, 12.243], [0.24, 7.899, 6.027], [0.536, 9.769, 11.65], [8.586, 3.654, 23.199], [1.713, 10.191, 18.4], [3.623, 7.127, 20.984], [9.704, 8.944, 18.004], [8.586, 10.655, 23.2], [4.747, 1.9, 23.696], [9.572, 1.904, 21.588], [2.082, 7.149, 24.791], [8.63, 1.902, 25.156], [11.114, 7.151, 23.397], [11.113, 3.651, 23.399], [8.642, 3.669, 21.141], [3.377, 5.4, 25.167], [2.082, 3.649, 24.792], [4.605, 1.765, 21.528], [2.432, 0.735, 16.397], [2.211, 8.862, 20.772], [8.629, 5.401, 25.154], [7.337, 3.648, 24.786], [4.352, 10.149, 19.297], [10.0, 5.4, 23.684], [10.876, 5.47, 18.762], [3.711, 9.821, 17.37], [8.459, 10.728, 21.075], [0.936, 1.899, 25.212], [9.766, 5.408, 21.609], [5.684, 2.993, 15.907], [6.19, 1.898, 25.217], [4.966, 0.937, 17.087], [7.341, 8.774, 21.204], [2.083, 10.648, 24.792], [0.935, 5.401, 25.213], [3.336, 7.153, 23.21], [4.476, 5.374, 21.554], [8.643, 10.912, 17.822], [7.218, 5.307, 21.16], [5.33, 3.633, 20.766], [11.112, 10.649, 23.401], [9.474, 6.5, 17.375], [1.015, 3.828, 19.944], [5.86, 10.649, 23.404], [7.336, 7.148, 24.785], [3.377, 1.903, 25.168], [6.189, 8.898, 25.217], [6.003, 8.886, 19.716], [10.0, 1.9, 23.684], [10.47, 0.915, 16.953], [3.335, 3.654, 23.209], [8.587, 7.153, 23.199], [5.822, 4.64, 17.123], [7.824, 4.274, 16.912], [3.377, 8.902, 25.166], [4.749, 8.899, 23.694], [9.838, 9.124, 21.527], [8.404, 6.87, 21.101], [6.189, 5.399, 25.217], [8.629, 8.901, 25.154], [9.814, 10.773, 19.587], [3.467, 10.656, 21.098], [10.945, 9.057, 19.867], [0.935, 8.898, 25.214], [5.86, 3.649, 23.404], [4.672, 8.937, 21.536], [7.337, 10.648, 24.786], [10.0, 8.899, 23.684], [2.469, 6.28, 19.341], [7.053, 2.516, 20.94], [3.056, 7.897, 17.498], [5.861, 7.148, 23.402], [4.747, 5.399, 23.696], [3.335, 10.655, 23.21], [10.285, 7.135, 19.806], [7.757, 7.549, 18.953], [8.767, 7.733, 17.795], [5.86, 4.055, 18.901], [8.93, 4.586, 19.199], [8.887, 3.758, 17.847], [5.419, 0.911, 14.605], [8.565, 2.345, 18.328], [7.318, 1.009, 16.256], [7.952, 8.423, 16.608], [4.975, 7.229, 19.604], [6.425, 8.026, 16.205], [1.552, 5.933, 17.174], [4.306, 10.377, 14.169], [3.98, 5.528, 17.339], [1.73, 2.221, 18.242], [6.345, 6.532, 16.448], [2.07, 2.748, 19.729], [1.382, 0.902, 17.462], [4.8, 9.732, 12.871], [7.305, 10.491, 19.239], [3.461, 3.313, 19.698], [10.298, 3.961, 17.349], [2.856, 6.422, 17.8], [5.889, 1.487, 16.043], [1.95, 1.5, 20.606], [3.898, 9.482, 15.283], [5.649, 8.802, 17.304], [6.282, 8.514, 14.808]]}, "run_times": ["melt and quench of 2 cells with the learned potential PET-MAD, 64 runs (172 atoms): 2,562 to 6,478 s each on 4 vCPUs (AMD EPYC, Intel Xeon).", "r²SCAN relaxation, 127 runs (172 atoms): 106 to 929 s each on 16 vCPUs (AMD EPYC, Intel Xeon).", "HSE06 single point, 4 runs (172 atoms): 365 to 768 s each on 16 vCPUs (AMD EPYC, Intel Xeon)."]}